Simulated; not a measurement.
{"formula": "MoCo2B4", "space_group": "Immm", "property": "electron–phonon coupling and superconductivity", "method": {"name": "Harmonic phonons and their coupling to the electrons by linear response in r²SCAN, without spin–orbit coupling, and then the isotropic Eliashberg equations, with an assumed μ* of 0.13, the conventional value (arXiv:cond-mat/9604124), which we take at the phonons' root mean square energy", "program": "dft", "known_error": "In our tests on 39 superconductors it gave 0.3 to 5.5 times the measured transition temperature, and typically 1.3 times, on 20 its λ was typically 1.5 times the value inferred from experiment, and a few metals that hardly superconduct, or don't, got transitions of up to 12 K."}, "notes": ["The mesh of phonons stands for a supercell 12 Å wide. The electrons' smearing of 0.4 eV, with which the phonons were calculated, can hide a weak charge-density wave. For the sums over the Fermi surface, the phonons and their coupling were interpolated onto a much denser mesh.", "A transition temperature of zero means that none was found down to 0.1 K.", "The remaining notes are on the crystal's structure and ground state.", "r²SCAN puts the magnetic metals Cr, Fe and Co too low in energy beside many of their compounds, so one that has been made can seem unstable, most of all where that element is among its competing phases."], "caution": "Some of these results are doubtful; see the notes after them.", "structure": {"cell": {"a": 3.013, "b": 3.045, "c": 12.366}, "sites": [["Mo", "2a", 0, 0, 0], ["Co", "4j", 0.5, 0, 0.1855], ["B", "4i", 0, 0, 0.425], ["B", "4j", 0.5, 0, 0.3477]], "relaxed_in": "r²SCAN", "starting_structure": "a calculated one from the Materials Project"}, "values": {"electron_phonon_coupling_lambda": 0.18, "lambda_by_the_element_that_moves": {"Mo": 0.05, "Co": 0.08, "B": 0.06}, "three_lowest_branches_share_of_lambda_percent": 27, "most_strongly_coupled_share_of_the_zone_that_gives_half_of_lambda_percent": 37, "superconducting_temperature_K": 0.0, "superconducting_temperature_at_other_mu_star_K": {"0.10": 0, "0.16": 0}, "superconducting_temperature_anisotropic_K": 0.0, "sommerfeld_coefficient_with_phonon_enhancement_mJ_per_K2_per_mol_of_formula_units": 4.9, "states_of_both_spins_at_fermi_level_per_eV_per_atom": 0.25, "plasma_energy_eV": 4.0, "root_mean_square_fermi_speed_1e6_m_per_s": 0.44, "coupling_weighted_logarithmic_mean_phonon_energy_meV": 35, "coupling_weighted_root_mean_square_phonon_energy_meV": 48, "lambda_times_mean_square_phonon_energy_meV2": 410, "phonon_energy_below_which_half_of_lambda_lies_meV": 29, "highest_phonon_energy_meV": 100}, "ground_state": {"method": "r²SCAN", "program": "dft", "energy_above_hull_meV_per_atom": 12, "magnetic_order": "none"}, "notes_on_the_results": {"notes": ["With an eighth of the points on the mesh for the Fermi surface, λ comes out within 1%. The full mesh's density of states is within 3% of the converged one. The phonons' own mesh wasn't refined. The phonons were calculated directly at none of the wavevectors that would double the primitive cell, so an instability there could be missed."]}, "run_times": {"this_property": ["r²SCAN single point, 2 runs (7 atoms): 3 s (160 k-points) and 16 s (1,600 k-points) on 4 vCPUs (Intel Xeon).", "r²SCAN relaxation (7 atoms, 675 k-points, 4 steps): 10 s on 4 vCPUs (Intel Xeon).", "r²SCAN DFPT electron–phonon coupling with its ground state, Boltzmann resistivity and Eliashberg equations (7 atoms, 675 k-points, 25-point q-mesh, 12,800-point fine k- and q-mesh): 65 min on 60 vCPUs (Intel Xeon).", "Together these used 65 vCPU-hours."]}}